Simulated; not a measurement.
{"formula": "Cu3TaS4", "space_group": "P-43m", "property": "self-trapping of a carrier as a small polaron", "of": {"carrier": "hole"}, "method": {"name": "r²SCAN supercell at one k-point, searched from several distortions in PBEsol, with the carrier's self-interaction avoided by taking its energy from an orbital of the distorted, neutral cell and its forces from a run with a twentieth of it", "program": "VASP 6.6.1, with our DFT code for the permittivities", "known_error": "In 34 cases in oxides and halides, of which only three were free holes, it agreed with measurement on whether a carrier traps itself."}, "notes": ["A starting distortion around a single atom was calculated for Cu and S, and for no other element.", "The values leave out spin–orbit coupling.", "The remaining notes are on the crystal's structure and ground state.", "r²SCAN puts Cu's and Ag's filled d levels too high, so such a compound's gap is typically 0.6 to 1.1 eV too narrow, and can close."], "structure": {"cell": {"a": 5.493}, "sites": [["Cu", "3c", 0, 0.5, 0.5], ["Ta", "1b", 0.5, 0.5, 0.5], ["S", "4e", 0.2576, 0.2576, 0.2576]], "relaxed_in": "r²SCAN", "starting_structure": "a calculated one from the Materials Project"}, "values": {"trapping_energy_eV": 0.0}, "ground_state": {"method": "r²SCAN", "program": "our DFT code", "energy_above_hull_meV_per_atom": 0, "magnetic_order": "none"}, "notes_on_the_results": {"notes": ["The supercell has 48 atoms, and its images lie 9.5 Å apart. In that cell, at one mean-value k-point, away from Γ, VASP relaxed five starting distortions with PBEsol, in which none bound the hole, and then the likeliest of them with r²SCAN. In r²SCAN, at that k-point, the undistorted cell's highest filled orbital is 64% on Cu and 36% on S, counting only what lies within spheres about the atoms.", "No self-trapped hole was found. From the likeliest starting structure it spread too far to count as localised in both functionals, even when the forces that it exerts on the atoms were artificially increased. So the trapping energy is given as 0. A large polaron, wider than the cell, isn't ruled out."]}, "run_times": {"this_property": ["Our DFT code, r²SCAN single point (8 atoms, 54 k-points): 5 s on 4 vCPUs (AMD EPYC 9R45).", "Our DFT code, r²SCAN DFPT Γ-point phonons, permittivity and Born charges with their ground state (8 atoms, 5×5×5 k-mesh, further k-points of its own for the field's response): 19 s on 16 vCPUs (AMD EPYC).", "pydefect, finite-size charge corrections: 2 s on 4 vCPUs (AMD EPYC)."]}}